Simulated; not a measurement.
{"formula": "La2HfO5", "space_group": "Pnma", "property": "large polarons", "method": {"name": "r²SCAN, by Fröhlich's model and Feynman's solution of it, from the band masses, the Born charges and the vibrations at Γ", "program": "dft", "known_error": "In our tests on six simple semiconductors and halides, the electrons' coupling lay within 20% of the value that follows from measurements in five (listed by Devreese, arXiv:cond-mat/0004497) and was half of it in CuCl (whose measured phonon we took from memory), and holes, edges of d or f bands and compounds of Pb, Bi or Po weren't tested."}, "notes": ["Spin–orbit coupling is left out. Where an edge is made of the levels of Hf, other than s levels, it can change that carrier's mass severalfold, and the other values change with the mass.", "Masses are in electron masses, at the polar phonons' energy from each band edge, and α is the Fröhlich coupling. The model leaves out short-range forces, which can trap a carrier whatever its α.", "Here k is in the reciprocal vectors of the cell that is given.", "The remaining notes are on the crystal's structure and ground state.", "The gap in r²SCAN is typically 20 to 30% too narrow, by our tests."], "caution": "The crystal's structure or ground state is in some doubt; see the notes after the results.", "values": {"electron_frohlich_coupling": null, "electron_polaron_binding_meV": null, "electron_polaron_mass_m_e": null, "hole_frohlich_coupling": null, "hole_polaron_binding_meV": null, "hole_polaron_mass_m_e": null, "mean_longitudinal_polar_phonon_meV": 63}, "structure": {"cell": {"a": 7.744, "b": 3.899, "c": 16.476}, "sites": [["La", "4c", 0.1156, 0.25, 0.083], ["La", "4c", 0.1339, 0.25, 0.7433], ["Hf", "4c", 0.1211, 0.25, 0.4291], ["O", "4c", 0.2834, 0.25, 0.3322], ["O", "4c", 0.3486, 0.25, 0.498], ["O", "4c", 0.3942, 0.25, 0.6733], ["O", "4c", 0.4097, 0.25, 0.9657], ["O", "4c", 0.4112, 0.25, 0.151]], "relaxed_in": "r²SCAN", "starting_structure": "a calculated one from the Alexandria database"}, "ground_state": {"method": "r²SCAN", "program": "dft", "energy_above_hull_meV_per_atom": 27, "magnetic_order": "none"}, "notes_on_the_results": {"notes": ["ε∞ is 4.16 and ε₀ is 23.2, and 1/ε∞ − 1/ε₀, as a mean over directions, is 0.197. The longitudinal polar modes that screen most lie between 41 and 81 meV.", "Electrons, at Γ: the conductivity mass is 0.85, and α uses ⟨√m⟩² = 1.6, over 2 bands. Summed over the polar modes, α is 3.78, and with a mean phonon of 63 meV the length √(ħ/2mω) is 6.0 Å. The polaron is bound by 252 meV, and its mass is 1.8. The bands' mixing, which is left out, would make the polaron heavier. By direction and band, the masses run from about 0.69 to 44 or more, so one mass stands for them only roughly. None of these numbers for the electrons counts as a value, since in some directions their band turns back short of the energy at which its mass is fitted, which can make the conductivity mass several times too light, and since in r²SCAN another valley at the zone-boundary point k = (0, 0.5, 0.5), or a flat stretch of the band, lies within 0.05 eV of their edge, and the model leaves that out.", "Holes, at Γ: the conductivity mass is 3.4, and α uses ⟨√m⟩² = 5.9. Summed over the polar modes, α is 7.19, and with a mean phonon of 63 meV the length √(ħ/2mω) is 3.2 Å. The polaron is bound by 529 meV, and its mass is 89. By direction and band, the masses run from about 3.5 to 13 or more, so one mass stands for them only roughly. The polaron's binding and mass are unsure, since so strongly coupled a carrier may well trap itself and hop, which a large polaron's model doesn't describe. None of these numbers for the holes counts as a value, since their band is so far from a parabola that the fitted conductivity mass may be far too light, and since in r²SCAN another valley at a point near k = (0.46, 0.01, 0), or a flat stretch of the band, lies within 0.05 eV of their edge, and the model leaves that out.", "The remaining notes are on the crystal's structure and ground state.", "Learned potentials relaxed some other structures of this formula and put them higher, and DFT didn't calculate them, so one may still be lower."]}, "run_times": {"this_property": ["r²SCAN DFPT Γ-point phonons, permittivity and Born charges with their ground state (32 atoms, 20 k-points, further k-points of its own for the field's response): 2.3 min on 16 vCPUs (AMD EPYC).", "r²SCAN single point with band energies, 3 runs (32 atoms, 20 k-points): from 15 s (bands at 21 k-points) to 30 s (bands at 56 k-points) on 16 vCPUs (AMD EPYC), summing to 60 s.", "r²SCAN single point with band energies, 3 runs (32 atoms, 20 k-points): from 26 s (bands at 4 k-points) to 36 s (bands at 8 k-points) on 4 vCPUs (AMD EPYC), summing to 90 s.", "Together these used 59 vCPU-minutes."]}}